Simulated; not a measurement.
{"formula": "YScGa2", "space_group": "Amm2", "property": "Bader charges", "method": {"name": "r²SCAN, with Bader's analysis of the density", "program": "our DFT code", "known_error": "In our tests on over 100 crystals, our DFT code's and VASP's mean charges of an element differed by 0.01 e in the median, and by about 0.3 e at most, in perchlorates, where our DFT code's match a calculation with all the electrons."}, "notes": ["A Bader charge is not an oxidation state: in a salt it's usually smaller, and in an alloy it also counts how the atoms share the space.", "Our own script averages the atoms' charges, and gives any maximum of the density on a bond between two like atoms of a non-metal or metalloid to those atoms.", "Electrons between the atoms, as in an electride, count as an atom's unless the density has a maximum there."], "caution": "The crystal's structure or ground state is in some doubt; see the notes after the results.", "structure": {"cell": {"a": 3.981, "b": 4.186, "c": 10.551}, "sites": [["Y", "2a", 0, 0, 0], ["Sc", "2b", 0.5, 0, 0.2762], ["Ga", "2a", 0, 0, 0.7199], ["Ga", "2b", 0.5, 0, 0.5676]], "relaxed_in": "r²SCAN", "starting_structure": "a calculated one from the Open Quantum Materials Database"}, "values": {"mean_charges_e": {"Y": 1.58, "Sc": 1.49, "Ga": -1.53}, "mean_basin_volumes_Å3": {"Y": 17.1, "Sc": 13.7, "Ga": 28.6}}, "ground_state": {"method": "r²SCAN", "program": "our DFT code", "energy_above_hull_meV_per_atom": 31, "magnetic_order": "ferromagnetic", "kind_of_order_is_decided_in_this_method": false}, "notes_on_the_results": {"notes": ["The remaining notes are on the crystal's structure and ground state.", "The magnetic order is undecided, since a rougher run with opposed spins, which are slight within the atomic spheres, ended near or below parallel spins and wasn't followed up. DFT often gives a metal weak moments that the real one lacks, so this one's may not be real."]}, "run_times": {"this_property": ["Our DFT code, r²SCAN single point with Bader charges (4 atoms, 2,496 k-points, spin-polarised): 52 s on 16 vCPUs (AMD EPYC)."]}}